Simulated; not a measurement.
{"formula": "Sr2Au3Al4Ge", "space_group": "P-4m2", "property": "electric field gradients and quadrupole couplings", "method": {"name": "r²SCAN", "program": "dft", "known_error": "These runs use's own PAW data, which differ from the ground state's."}, "notes": ["The gradients are for atoms at rest. Vzz is the tensor's principal value of largest size. A coupling is the size of eQVzz/h, for the isotope's tabulated quadrupole moment Q (Stone, IAEA, INDC(NDS)-0833, 2021). A site's number counts its element's sites in the structure's order.", "Spin–orbit coupling is left out, which can move the gradients at and beside Au. In our tests it moved some heavy elements' by next to nothing, and Bi's in Bi₂Se₃ by over half."], "caution": "Some of these results are doubtful; see the notes after them.", "values": {"sites": {"Sr": {"Vzz_1e21_V_per_m2": 2.64, "asymmetry": 0.88, "isotope": "87Sr", "quadrupole_coupling_size_MHz": 19.5, "highest_NQR_line_MHz": 3.03}, "Au1": {"Vzz_1e21_V_per_m2": -15.2, "asymmetry": 0.0, "Vzz_axis": "along c", "isotope": "197Au", "quadrupole_coupling_size_MHz": 202, "highest_NQR_line_MHz": 101}, "Au2": {"Vzz_1e21_V_per_m2": 1.55, "asymmetry": 0.01, "Vzz_axis": "at right angles to c", "isotope": "197Au", "quadrupole_coupling_size_MHz": 20.5, "highest_NQR_line_MHz": 10.3}, "Al1": {"Vzz_1e21_V_per_m2": -0.4, "asymmetry": 0.0, "isotope": "27Al", "quadrupole_coupling_size_MHz": 1.42, "highest_NQR_line_MHz": 0.425}, "Al2": {"Vzz_1e21_V_per_m2": -0.1, "asymmetry": 0.0, "isotope": "27Al", "quadrupole_coupling_size_MHz": 0.357, "highest_NQR_line_MHz": 0.107}, "Al3": {"Vzz_1e21_V_per_m2": 1.01, "asymmetry": 0.31, "isotope": "27Al", "quadrupole_coupling_size_MHz": 3.57, "highest_NQR_line_MHz": 1.05}, "Ge": {"Vzz_1e21_V_per_m2": -11.8, "asymmetry": 0.0, "isotope": "73Ge", "quadrupole_coupling_size_MHz": 55.8, "highest_NQR_line_MHz": 9.29}}}, "structure": {"cell": {"a": 4.464, "c": 10.624}, "sites": [["Sr", "2g", 0, 0.5, 0.2479], ["Au", "1a", 0, 0, 0], ["Au", "2g", 0, 0.5, 0.6276], ["Al", "1c", 0.5, 0.5, 0.5], ["Al", "1d", 0, 0, 0.5], ["Al", "2g", 0, 0.5, 0.8675], ["Ge", "1b", 0.5, 0.5, 0]], "relaxed_in": "r²SCAN", "starting_structure": "a calculated one from the Alexandria database"}, "ground_state": {"method": "r²SCAN", "program": "dft", "energy_above_hull_meV_per_atom": 37, "magnetic_order": "none"}, "notes_on_the_results": {"notes": ["At Au1, a coarser mesh of k-points changes the gradient by 5%.", "At Au2, a coarser mesh of k-points changes the gradient by 19%.", "By Löwdin's projections in the DFT code, Au1's d orbitals hold 9.60 electrons, and dxy + dx²−y² − (dxz + dyz)/2 − dz² is 0.00, with z along the axis of Vzz; Au2's d orbitals hold 9.55 electrons, and dxy + dx²−y² − (dxz + dyz)/2 − dz² is 0.00, with z along the axis of Vzz. These counts move charge from anions to cations, so they compare only between sites with like neighbours, and to about 0.03 electron. A positive imbalance makes Vzz more positive, but uneven p orbitals, which aren't counted, often outweigh it.", "The gradient at Au1 and Au2 is less sure than the known error says. Those of linear gold(I) were 11 to 38% too small, and those of square-planar gold(III) up to 1.9 mm/s off, most of all where the measured one is near zero.", "At Sr, Al1, Al2, Al3 and Ge, a coarser mesh of k-points may change the gradient by up to a quarter, or by 0.04 × 10²¹ V/m² where it is small.", "Where the asymmetry is near 1, Vzz's sign and axis say little."]}, "run_times": {"this_property": ["r²SCAN single point with electric field gradients (10 atoms, 1,960 k-points): 1.7 min on 4 vCPUs (Intel Xeon).", "r²SCAN single point with electric field gradients on a coarser k-mesh as a check (10 atoms, 864 k-points): 43 s on 4 vCPUs (Intel Xeon).", "r²SCAN single point (10 atoms, 432 k-points): 34 s on 4 vCPUs (AMD EPYC).", "Together these used 12 vCPU-minutes."]}}